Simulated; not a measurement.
{"material": "amorphous Si₃N₄", "defect": "Tl in place of Si", "method": "These results are calculated by density functional theory, in the hybrid HSE06 unless a key names another functional. The film is modelled by 6 periodic cells, with no surface, which were chosen from 32 for a low energy, a wide gap and few dangling bonds. First learned NEP potentials quenched them from the melt at about 20 K/ps and a chosen density, with springs against gas molecules, and the learned PET-MAD-S 1.6 annealed those. r²SCAN then aged each by keeping whichever of over 100 local disturbances lowered it, and r²SCAN+rVV10 relaxed it to zero stress. Plain r²SCAN then relaxed its atoms once more. Each site is a random Si atom of a cell. The film only relaxes about the defect, and isn't melted or annealed with it, so an impurity that was there during growth may be bonded otherwise. Our plane-wave PAW DFT code relaxed each charge at fixed volume and spin, first in r²SCAN (500 eV) from distorted starts and from the neighbouring charges' structures, and then in HSE06 (450 eV) from the best of those, at Γ. Spin–orbit coupling and zero-point motion are left out. Charged cells have Kumagai and Oba's correction, and vertical levels that of Gake et al., both in our own code, with the film's dielectric constants from perturbation theory in r²SCAN, at Γ in one to three of its cells.", "known_error": "In our tests, mostly on vacancies, H and main-group guests in oxides and nitrides, a site's thermodynamic level in HSE06 moved by 0.05 eV in VASP at the same structures (root mean square), by 0.2 in a cell four times as large, and by 0.2 with 60% more starts, which moved a mean of six sites by 0.1. Most hardly moved, and a few by 1 eV or more. Those starts moved HSE06's vertical levels by 0.4 eV, and formation energies in both HSE06 and r²SCAN by 0.2, apart from two sites in Si₃N₄. Where we compared them, HSE06's gaps of such cells lay from about 1.5 eV under measured ones (SiO₂ and AlN) to about 1 over (Nb₂O₅), so whether a level near an edge is in a real film's gap isn't settled.", "check_against_measurements": "We found no measured level of an identified defect in an amorphous nitride. In HSE06, eleven vertical levels in amorphous oxides were 0.9 eV from measured absorption, photoemission and detrapping energies (root mean square), which misses our bar of 0.6, though an absorption also has the attraction that these leave out. The error in a change was 1.2 eV, against 2.1 for predicting none. HSE06's thermodynamic levels in two silicate glasses failed against redox potentials in melts: under 80% of pairs were in order, and changes were worse than predicting none. A melt compensates each charge and these cells don't, and the errors follow the defect's charge, by about 1 eV for each unit.", "definitions": "A level is the Fermi level at which two relaxed charges are equal in energy, whatever barrier lies between them. A vertical level keeps the atoms of its first charge, and has no attraction between electron and hole. Each method's edges are its own highest filled and lowest empty levels of the same cell with nothing added. They can be tail states, and they and the film's own traps can lie on the miscoordinated atoms that a fast quench leaves. U is the level at which a charge gains an electron less that at which it loses one. It is given only at sites where every carrier is on or beside the defect, and the spin on the Tl changes in both steps with no bond between anions made or broken, so its mean needn't be the difference of the mean levels. A carrier counts as spread if under about half of it lies in a sphere of 15 atoms' volume. So small a cell can't hold a shallow, hydrogen-like state. A state with no unpaired electron is spin-restricted. Each method has its own state of each charge, which is the lowest that it found, except that one with a spread carrier has to be 0.7 eV lower to count, and one with a carrier trapped elsewhere 0.5 eV. Charges that weren't tried can be lower, as the film itself can trap further carriers. A bond is any contact within 0.45 Å of the covalent radii's sum that no third atom bridges at over 80°. Formation energies have the Fermi level at the method's own valence edge, and exchange atoms with hcp Tl and Si. They leave out what the glass itself gained, where undoing the defect shows a gain. If the Tl held all the change, its formal valence would be the charge plus 4. An atom's spin or share is that in its Voronoi cell.", "charges_tried": ["0", "−1", "−2", "−3"], "site": "3 of 6", "place_angstrom": [9.01, 7.86, 0.9], "bonds_of_the_Si_that_was_there_in_r2scan": "N at 1.72, N at 1.72, N at 1.75, N at 1.76 Å", "the_host_cells_atoms_by_number_of_bonds_in_r2scan": {"N": {"2": 2, "3": 58, "4": 4}, "Si": {"4": 46, "5": 2}}, "structure_before_relaxing_made_from_the_r2scan_host": {"lattice_angstrom": [[10.363, -0.041, -0.136], [-0.044, 10.863, -0.003], [-0.137, -0.004, 10.615]], "positions_angstrom": {"N1": [3.04, 2.51, 8.43], "N2": [-0.09, 9.05, 1.24], "N3": [1.96, 9.87, 6.26], "N4": [-0.07, 11.38, 4.75], "N5": [0.28, 3.41, 8.57], "N6": [6.81, 1.57, 6.49], "N7": [0.49, 6.35, 8.91], "N8": [5.92, 7.85, 3.99], "N9": [4.31, 0.57, 6.84], "N10": [3.05, 3.86, 4.14], "N11": [4.93, 1.54, 4.39], "N12": [10.06, 4.34, 0.41], "N13": [9.51, 6.53, 1.94], "N14": [2.11, 1.58, 4.83], "N15": [7.26, 5.48, 0.38], "N16": [8.99, 7.84, 4.51], "N17": [4.69, 0.67, 9.92], "N18": [4.78, 9.0, 10.05], "N19": [0.64, 0.8, 7.42], "N20": [9.69, 5.72, 6.24], "N21": [2.15, 7.24, 5.91], "N22": [6.83, 2.34, 9.8], "N23": [4.6, 6.34, 0.4], "N24": [0.63, 3.12, 2.92], "N25": [9.13, 1.8, 0.97], "N26": [2.05, 4.66, 6.71], "N27": [8.69, 7.51, 9.84], "N28": [7.23, 5.23, 6.66], "N29": [8.1, 3.93, 2.38], "N30": [4.66, 8.51, 6.81], "N31": [4.69, 3.41, 6.43], "N32": [3.4, 6.92, 8.5], "N33": [0.88, 5.75, 4.14], "N34": [4.54, 5.79, 5.53], "N35": [4.69, 3.61, 0.44], "N36": [1.81, 2.39, 0.62], "N37": [10.05, 8.76, 7.19], "N38": [7.55, 8.2, 1.79], "N39": [2.55, 10.18, 0.77], "N40": [6.65, 3.65, 4.76], "N41": [8.69, -0.62, 2.88], "N42": [6.31, 1.79, 1.8], "N43": [3.6, 1.41, 2.37], "N44": [8.1, 1.71, 3.92], "N45": [7.56, 7.81, 6.54], "N46": [8.73, 0.95, 8.56], "N47": [0.87, 8.62, 3.64], "N48": [9.04, 2.95, 6.47], "N49": [3.75, 7.38, 2.89], "N50": [0.96, 0.48, 2.42], "N51": [7.62, 5.99, 4.08], "N52": [3.59, 9.48, 4.52], "N53": [2.67, 10.45, 8.66], "N54": [5.63, 10.14, 2.57], "N55": [8.56, 5.0, 8.76], "N56": [6.17, 7.05, 8.76], "N57": [2.23, 7.42, 0.35], "N58": [7.39, 10.55, 0.2], "N59": [5.56, 5.2, 2.7], "N60": [2.22, 4.71, 9.71], "N61": [8.18, 10.38, 5.86], "N62": [0.71, 9.08, 9.41], "N63": [2.53, 4.99, 1.76], "N64": [6.62, 9.94, 8.14], "Si65": [9.86, 1.98, 7.73], "Si66": [3.51, 10.14, 10.1], "Si67": [7.54, 6.21, 9.46], "Si68": [3.42, 2.16, 3.93], "Si69": [7.61, 0.29, 7.33], "Si70": [-0.07, 7.1, 3.56], "Si71": [3.61, 1.02, 8.36], "Si72": [1.25, 0.56, 5.87], "Si73": [4.93, 6.43, 3.76], "Si74": [6.28, 8.32, 7.52], "Si75": [5.98, 10.22, 9.72], "Si76": [1.0, 5.84, 5.91], "Si77": [5.22, 0.94, 2.8], "Si78": [3.81, 9.92, 6.21], "Si79": [7.52, 7.58, 3.44], "Si80": [2.05, 8.69, 4.9], "Si81": [8.7, 0.21, 4.36], "Si82": [7.75, 2.52, 5.39], "Si83": [1.98, 3.71, 8.28], "Si84": [2.07, 6.41, 9.5], "Si85": [8.74, 4.54, 7.14], "Si86": [10.15, 4.77, 9.37], "Si87": [2.92, 3.82, 0.46], "Si88": [2.27, 0.89, 1.43], "Si89": [0.0, 9.91, 2.71], "Si90": [6.99, 4.6, 3.44], "Si91": [5.61, 5.08, 0.93], "Si92": [0.8, 1.6, 3.7], "Si93": [5.21, 1.77, 6.05], "Si94": [1.71, 4.5, 3.22], "Si95": [7.26, 9.9, 1.81], "Si96": [1.07, 9.98, 7.97], "Si97": [3.63, 7.11, 6.8], "Si98": [0.2, 2.86, 1.2], "Si99": [5.88, 4.57, 6.0], "Si100": [3.42, 4.32, 5.73], "Si101": [7.94, 2.22, 2.23], "Si102": [5.66, 2.2, 0.15], "Si103": [3.22, 6.58, 1.46], "Si104": [8.75, 5.05, 1.27], "Si105": [8.83, 8.81, 6.04], "Si106": [4.71, 7.31, 9.63], "Si107": [1.38, 8.93, 0.37], "Si108": [10.0, 7.84, 8.69], "Si109": [8.15, 6.4, 5.68], "Si110": [8.03, 1.26, 10.16], "Si111": [4.7, 8.87, 3.36], "Tl112": [9.01, 7.86, 0.9]}}, "gap_in_hse06_ev": 4.19, "gap_in_r2scan_ev": 3.3, "levels": [{"charges": "0/−1", "above_valence_edge_in_hse06_ev": 0.74, "below_conduction_edge_in_hse06_ev": 3.45, "above_valence_edge_in_r2scan_ev": 0.19, "notes_on_hse06": ["Here a carrier lies mainly on the film's atoms beyond the defect's first neighbours at charge 0, in a trap that the film has anyway or that the defect made."]}, {"charges": "−1/−2", "above_valence_edge_in_hse06_ev": 3.38, "below_conduction_edge_in_hse06_ev": 0.81, "above_valence_edge_in_r2scan_ev": 2.69, "notes_on_hse06": ["Here a carrier lies mainly on the film's atoms beyond the defect's first neighbours at charge −2, in a trap that the film has anyway or that the defect made."]}, {"charges": "−2/−3", "above_valence_edge_in_hse06_ev": 3.65, "below_conduction_edge_in_hse06_ev": 0.54, "above_valence_edge_in_r2scan_ev": 3.08, "notes_on_hse06": ["Here a carrier lies mainly on the film's atoms beyond the defect's first neighbours at charge −2 and −3, in a trap that the film has anyway or that the defect made."]}], "states_in_hse06": [{"charge": "0", "unpaired_electrons": 1, "carriers": "some trapped elsewhere in the film", "lowest_of_the_charges_tried_at_fermi_levels": "below 0.74 eV", "formation_energy_in_r2scan_ev": 7.35, "bonds_of_the_added_Tl": "N at 2.06, N at 2.07, N at 2.12, N at 2.27 Å", "atoms_with_most_spin": [{"atom": "N22", "spin": 0.8, "from_the_added_atom_angstrom": 5.7, "bonds": "Si at 1.71, Si at 1.73 Å"}], "other_minima": [{"uncorrected_energy_over_this_in_hse06_ev": 0.58, "unpaired_electrons": 1, "carriers": "on or beside the defect"}, {"uncorrected_energy_over_this_in_hse06_ev": 0.77, "unpaired_electrons": 1, "carriers": "on or beside the defect"}], "unpaired_electrons_tried_in_either_method": [1], "starts": {"HSE06": 3, "r²SCAN": 9}, "largest_force_ev_per_angstrom": 0.028, "relaxed_positions_of_atoms_that_moved_over_0.15_angstrom": {"N2": [0.1, 9.26, 1.18], "N13": [9.43, 6.42, 2.1], "N22": [6.93, 2.37, 9.98], "N27": [8.54, 7.48, 9.21], "N37": [10.13, 8.73, 7.04], "N38": [7.22, 8.19, 1.91], "N51": [7.49, 5.98, 4.16], "N55": [8.54, 4.8, 8.75], "N56": [6.06, 6.96, 8.68], "N62": [0.75, 8.99, 9.3], "Si67": [7.5, 6.11, 9.27], "Si108": [10.05, 7.76, 8.48], "Si110": [8.12, 1.14, 10.24], "Tl112": [8.86, 8.0, 0.58]}}, {"charge": "−1", "unpaired_electrons": 0, "lowest_of_the_charges_tried_at_fermi_levels": "above 0.74 eV and below 3.38 eV", "formation_energy_in_r2scan_ev": 7.54, "correction_included_in_hse06_ev": 0.03, "bonds_of_the_added_Tl": "N at 2.05, N at 2.07, N at 2.11, N at 2.31 Å", "unpaired_electrons_tried_in_either_method": [0], "starts": {"HSE06": 1, "r²SCAN": 8}, "largest_force_ev_per_angstrom": 0.015, "relaxed_positions_of_atoms_that_moved_over_0.15_angstrom": {"N2": [0.09, 9.23, 1.2], "N13": [9.41, 6.44, 2.1], "N27": [8.55, 7.47, 9.2], "N37": [10.13, 8.73, 7.04], "N38": [7.2, 8.2, 1.91], "N51": [7.48, 5.99, 4.16], "N55": [8.55, 4.81, 8.75], "N56": [6.07, 6.97, 8.68], "Si67": [7.5, 6.1, 9.26], "Si108": [10.06, 7.75, 8.47], "Tl112": [8.81, 8.04, 0.55]}}, {"charge": "−2", "unpaired_electrons": 1, "carriers": "some trapped elsewhere in the film", "lowest_of_the_charges_tried_at_fermi_levels": "above 3.38 eV and below 3.65 eV", "formation_energy_in_r2scan_ev": 10.23, "correction_included_in_hse06_ev": 0.41, "bonds_of_the_added_Tl": "N at 2.06, N at 2.07, N at 2.11, N at 2.30 Å", "atoms_with_most_spin": [{"atom": "Si97", "spin": 0.54, "from_the_added_atom_angstrom": 6.7, "bonds": "N at 1.72, N at 1.78, N at 1.78 Å"}, {"atom": "N34", "spin": 0.12, "from_the_added_atom_angstrom": 6.7, "bonds": "Si at 1.73, Si at 1.74, Si at 1.78 Å"}], "other_minima": [{"uncorrected_energy_over_this_in_hse06_ev": 0.8, "unpaired_electrons": 1, "carriers": "on or beside the defect"}], "unpaired_electrons_tried_in_either_method": [1], "starts": {"HSE06": 3, "r²SCAN": 13}, "largest_force_ev_per_angstrom": 0.021, "relaxed_positions_of_atoms_that_moved_over_0.15_angstrom": {"N2": [0.06, 9.29, 1.2], "N13": [9.43, 6.45, 2.08], "N27": [8.51, 7.49, 9.18], "N32": [3.2, 7.22, 8.71], "N34": [4.69, 5.62, 5.22], "N38": [7.22, 8.2, 1.89], "N55": [8.52, 4.81, 8.72], "N56": [6.01, 6.99, 8.71], "N57": [2.12, 7.4, 0.48], "Si67": [7.47, 6.12, 9.24], "Si97": [3.54, 7.12, 7.03], "Si108": [10.04, 7.77, 8.48], "Tl112": [8.83, 8.04, 0.54]}}, {"charge": "−3", "unpaired_electrons": 0, "carriers": "some trapped elsewhere in the film", "lowest_of_the_charges_tried_at_fermi_levels": "above 3.65 eV", "formation_energy_in_r2scan_ev": 13.3, "correction_included_in_hse06_ev": 1.18, "bonds_of_the_added_Tl": "N at 2.05, N at 2.07, N at 2.10, N at 2.30 Å", "shortest_new_or_shortened_unbridged_contacts_between_the_films_cations": ["Si97–Si100 at 2.49 Å"], "trapped_pairs": [{"what": "a pair of electrons", "mainly_on": [{"atom": "Si97", "share": 0.29, "from_the_added_atom_angstrom": 6.7, "bonds": "N at 1.75, N at 1.82, N at 1.86, Si at 2.49 Å"}, {"atom": "N34", "share": 0.16, "from_the_added_atom_angstrom": 6.5, "bonds": "Si at 1.66, Si at 1.69, Si at 1.81 Å"}, {"atom": "Si100", "share": 0.11, "from_the_added_atom_angstrom": 8.1, "bonds": "N at 1.78, N at 1.81, N at 1.81, N at 1.85, Si at 2.49 Å"}, {"atom": "N26", "share": 0.1, "from_the_added_atom_angstrom": 6.8, "bonds": "Si at 1.74, Si at 1.78, Si at 1.81 Å"}]}], "other_minima": [{"uncorrected_energy_over_this_in_hse06_ev": 0.84, "unpaired_electrons": 2}], "unpaired_electrons_tried_in_either_method": [0, 2], "starts": {"HSE06": 2, "r²SCAN": 21}, "largest_force_ev_per_angstrom": 0.023, "relaxed_positions_of_atoms_that_moved_over_0.15_angstrom": {"N2": [0.06, 9.31, 1.19], "N10": [2.99, 3.96, 4.28], "N13": [9.41, 6.49, 2.06], "N26": [1.9, 4.57, 6.7], "N27": [8.5, 7.5, 9.16], "N32": [3.18, 7.2, 8.7], "N34": [4.85, 5.6, 5.08], "N38": [7.21, 8.23, 1.86], "N55": [8.52, 4.81, 8.72], "N56": [6.0, 6.97, 8.7], "N57": [2.13, 7.4, 0.49], "N59": [5.67, 5.23, 2.53], "Si67": [7.47, 6.12, 9.23], "Si68": [3.39, 2.32, 4.02], "Si73": [5.07, 6.43, 3.65], "Si97": [3.52, 6.92, 7.01], "Si99": [5.93, 4.56, 5.84], "Si100": [3.52, 4.68, 5.9], "Si108": [10.04, 7.76, 8.48], "Tl112": [8.81, 8.08, 0.51]}}]}